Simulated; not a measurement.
{"material": "Cmcm SrSn(010) on Fm-3m Au(111)", "family": "joints between two conductors", "design": {"substrate": "Au", "film": "SrSn", "fit": 1}, "method": "One abrupt interface between two stoichiometric slabs in vacuum, at 0 K, with the film strained to the substrate. Indices are on the axes of each space group's standard setting. Each crystal was relaxed beforehand in r²SCAN+rVV10 in VASP. The learned potential PET-MAD ranked its faces and endings, and with D3 chose the arrangement, and but for magnetic metals and some other magnets set the film's thinning and inner displacements and each slab's far face, which DFT holds as they are. r²SCAN+rVV10 in our DFT code (PAW, 480 eV, dipole correction) relaxed up to 6 Å on each side of the interface, and the same atoms of each slab alone, for up to three pairs of endings. The values are those of the pair with the highest work of separation less the cost of its two cuts, which is the potential's less what the bare slabs gain in DFT.", "check_against_measurements": {"summary": "The works were compared with published values for 30 pairs. The 6 pairs of solid elements, whose values rest on estimated surface energies, were 0.27 J/m² off (root mean square), but the 24 of a metal on a carbide, nitride or boride, mostly measured as liquid drops and then raised by 28% (the median by which the solid metals' calculated surface energies exceed their liquids' measured surface tensions), were 1.3 J/m² too high on average, and their differences hardly beat predicting none (1.15 against 1.26 J/m²). The work functions of 41 faces, nearly all of elements, were 0.31 eV off, and 0.11 eV too low on average. Works between other compounds, and the distance, are unchecked. About a fifth of the library was added after this comparison: most of its magnets, ordered alloys and semimetals, every crystal of over 24 atoms, and those with Pr, Nd or a noble gas.", "properties": {"work of separation": {"bar": "missed, with an error in a change of 1.18 J/m², against a bar of 0.45 and 1.44 for predicting no change", "least_change_taken_as_resolved": "1.45 J/m²"}, "contact potential": {"bar": "missed, with an error in a change of 0.41 eV, against a bar of 0.30 and 0.82 for predicting no change", "least_change_taken_as_resolved": "0.45 eV"}}}, "warnings": ["Nothing tests how far the two crystals would react in time, or whether this interface could be grown. Other faces, endings or oxygen contents can give very different values."], "substrate": {"formula": "Au", "space_group": "Fm-3m", "lattice_lengths_A": [4.112, 4.112, 4.112], "face": "(111)", "cells_in_the_ending": 1, "outer_planes_before_relaxing": "Au, Au at 2.4 Å", "bare_work_function_eV": 5.26}, "film": {"formula": "SrSn", "space_group": "Cmcm", "lattice_lengths_A": [5.071, 12.067, 4.5], "face": "(010)", "cells_in_the_ending": 1, "outer_planes_before_relaxing": "Sr, Sn at 0.7 Å, Sn at 2.6 Å", "on_the_relaxed_bare_face": "each element's outermost atom lies at a depth of 0.0 Å for Sr and 0.6 Å for Sn", "note": "The lattice lengths are the unstrained crystal's, and the bare levels the strained film's.", "bare_work_function_eV": 2.0}, "fit": "2 cells of SrSn(010) on 6 of Au(111), with [100] along [1-21], in 43.9 Å² and 46 atoms; the film is strained by −0.7% and −3.1% in the plane and +1.1% along its normal", "values": {"work_of_separation_J_per_m2": 1.53, "shortest_distance_across_A": 2.88, "contact_potential_eV": -3.26}, "standard_errors": {}, "definitions": {"work_of_separation_J_per_m2": "The energy to part the interface into two relaxed slabs, with the film still strained.", "shortest_distance_across_A": "The shortest distance between an atom of the substrate and one of the film.", "contact_potential_eV": "The film's work function less the substrate's, on the bare faces that join."}, "search": ["the learned potential PET-MAD, with D3's dispersion, relaxed 32 placings, and has a work of separation of 1.44 J/m² for this one", "SrSn ends, before relaxing and in one cell of its face, in Sr, Sn at 0.7 Å, Sn at 2.6 Å"], "other_endings": [], "bonding": "shortest distance across 2.88 Å (Sn–Au, the film's atom first); contacts within 1.17 times their covalent radii and 0.7 Å of both atoms' shortest: Sn–Au 2.3 per nm² at 2.88 Å, Sr–Au 18.2 per nm² at 2.95–3.54 Å", "structure": {"cell_A": [[0.0, 5.036, 0.0], [-8.722, 0.0, 0.0], [0.0, 0.0, 34.56]], "symbols": "Au Au Au Au Au Au Au Au Au Au Au Au Au Au Au Au Au Au Au Au Au Au Au Au Au Au Au Au Au Au Sr Sn Sn Sr Sr Sn Sn Sr Sr Sn Sn Sr Sr Sn Sn Sr", "substrate_atoms": 30, "positions_from_the_learned_potential_A": [[-5.81, 1.68, 6.52], [-5.81, 5.03, 8.95], [-4.36, 0.84, 11.32], [-5.8, 1.66, 13.71], [-5.82, 4.95, 16.2], [-7.27, 4.19, 6.52], [-7.27, 2.51, 8.95], [-5.81, 3.36, 11.32], [-7.28, 4.23, 13.72], [-7.33, 2.53, 15.94], [-2.91, 1.68, 6.52], [-2.91, 5.03, 8.95], [-1.45, 0.84, 11.32], [-2.94, 1.66, 13.7], [-2.92, 4.93, 16.2], [-4.36, 4.19, 6.52], [-4.36, 2.51, 8.95], [-2.91, 3.36, 11.32], [-4.36, 4.17, 13.73], [-4.37, 2.42, 16.19], [-8.72, 1.68, 6.52], [-8.72, 5.03, 8.95], [-7.27, 0.84, 11.32], [-0.0, 1.64, 13.65], [-0.01, 0.03, 16.75], [-1.45, 4.19, 6.52], [-1.45, 2.51, 8.95], [0.0, 3.36, 11.32], [-1.44, 4.23, 13.73], [-1.41, 2.5, 15.94], [-0.03, 4.45, 28.04], [-2.22, 1.93, 27.5], [-0.03, 1.93, 25.53], [-2.22, 4.45, 24.8], [-0.04, 1.94, 22.05], [-2.21, 4.49, 21.4], [-0.03, 4.33, 19.49], [-2.26, 1.87, 18.7], [-4.39, 4.45, 28.04], [-6.58, 1.93, 27.5], [-4.39, 1.93, 25.53], [-6.58, 4.45, 24.8], [-4.4, 1.95, 22.05], [-6.58, 4.48, 21.4], [-4.39, 4.39, 19.49], [-6.52, 1.87, 18.7]], "relaxed_positions_A": [[-5.81, 1.68, 6.52], [-5.81, 5.03, 8.95], [-4.36, 0.84, 11.32], [-5.8, 1.66, 13.67], [-5.84, 4.9, 16.16], [-7.27, 4.19, 6.52], [-7.27, 2.51, 8.95], [-5.81, 3.36, 11.32], [-7.29, 4.23, 13.7], [-7.32, 2.47, 15.91], [-2.91, 1.68, 6.52], [-2.91, 5.03, 8.95], [-1.45, 0.84, 11.32], [-2.93, 1.66, 13.67], [-2.9, 4.9, 16.15], [-4.36, 4.19, 6.52], [-4.36, 2.51, 8.95], [-2.91, 3.36, 11.32], [-4.36, 4.17, 13.7], [-4.37, 2.36, 16.15], [-8.72, 1.68, 6.52], [-8.72, 5.03, 8.95], [-7.27, 0.84, 11.32], [-0.0, 1.65, 13.62], [-0.01, -0.01, 16.68], [-1.45, 4.19, 6.52], [-1.45, 2.51, 8.95], [0.0, 3.36, 11.32], [-1.44, 4.23, 13.7], [-1.41, 2.47, 15.91], [-0.03, 4.43, 28.06], [-2.21, 1.91, 27.52], [-0.03, 1.91, 25.55], [-2.21, 4.43, 24.82], [-0.03, 1.91, 22.05], [-2.2, 4.44, 21.42], [-0.03, 4.37, 19.48], [-2.24, 1.87, 18.68], [-4.39, 4.43, 28.06], [-6.57, 1.91, 27.52], [-4.39, 1.91, 25.55], [-6.57, 4.43, 24.82], [-4.39, 1.91, 22.06], [-6.57, 4.44, 21.42], [-4.39, 4.4, 19.51], [-6.53, 1.87, 18.68]], "largest_force_eV_per_A": 0.016}, "run_times": ["structure search with the learned potential PET-MAD and D3 (46 atoms): 99 s on 16 vCPUs (AMD EPYC).", "r²SCAN+rVV10 relaxation of a slab in our DFT code, 2 runs (30 to 46 atoms): 77 to 103 s each on 16 vCPUs (AMD EPYC).", "r²SCAN+rVV10 single point of a slab in our DFT code, 2 runs (30 to 46 atoms): 27 to 82 s each on 16 vCPUs (AMD EPYC).", "r²SCAN+rVV10 relaxation of a slab in our DFT code (16 atoms): 58 s on 16 vCPUs (Intel Xeon).", "r²SCAN+rVV10 single point of a slab in our DFT code (16 atoms): 25 s on 16 vCPUs (AMD EPYC)."]}